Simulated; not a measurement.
{"formula": "Sr2ScGaS5", "space_group": "Cmc2_1", "property": "point defect", "of": {"defect": "Si on Ga's site"}, "method": {"name": "HSE06 supercell at one k-point, with the atoms held where r²SCAN left them after a search in PBEsol, and corrected for its size", "program": "VASP 6.6.1, with our DFT code for the band gap and the permittivities, and pydefect 0.10.1 for the correction"}, "notes": ["Charges from +1 to −1 were calculated, in a supercell of 54 atoms whose images lie 10.5 Å apart. There, at one mean-value k-point, away from Γ, VASP relaxed ten defect structures with PBEsol, and then, with r²SCAN, the best at each charge that the defect held. A relaxation stops, often at its first step in the second functional, once it is predicted to gain under 4 meV more in the first or 8 meV in the second, and that gain is counted. One that runs out of steps may have up to 50 meV left. The size correction (after Kumagai and Oba) uses a static permittivity of 12.9 to 14.4 by axis.", "Only the nearest neighbours are listed, so longer bonds may be left out.", "The remaining notes are on the crystal's structure and ground state.", "The gap in r²SCAN is typically 20 to 30% too narrow, by our tests."], "caution": "Some of these results are doubtful; see the notes after them.", "structure": {"cell": {"a": 3.861, "b": 17.436, "c": 12.265}, "sites": [["Sr", "4a", 0, 0.1177, 0], ["Sr", "4a", 0, 0.1299, 0.3634], ["Sc", "4a", 0, 0.2101, 0.6566], ["Ga", "4a", 0, 0.4404, 0.2476], ["S", "4a", 0, 0.0502, 0.6421], ["S", "4a", 0, 0.2919, 0.0191], ["S", "4a", 0, 0.3131, 0.3046], ["S", "4a", 0, 0.3509, 0.678], ["S", "4a", 0, 0.4989, 0.9062]], "relaxed_in": "r²SCAN", "starting_structure": "a calculated one from the Alexandria database"}, "values": {"host_band_gap_eV": 2.93, "stable_charges": [1, 0], "transition_levels": [{"charges": "+1/0", "above_valence_band_eV": 2.46, "below_conduction_band_eV": 0.47}]}, "ground_state": {"method": "r²SCAN", "program": "our DFT code", "energy_above_hull_meV_per_atom": 13, "magnetic_order": "none"}, "notes_on_the_results": {"notes": ["VASP then ran HSE06 on three of the defect's structures and on the perfect cell, with the atoms held. Those are the states that were stable in r²SCAN or might become so, and the hybrid hasn't tested any other charge. The valence-band top is the perfect cell's highest level, moved by r²SCAN's step from its k-point to the true top, and the gap of 2.9 eV is HSE06's by our DFT code.", "As the Fermi level rises through the gap, the defect's charge goes from +1 to 0. (+1/0) lies 2.46 eV above the valence-band top and 0.47 eV below the conduction-band bottom. No negative state was found to be stable in the gap (though the crossing (0/−1) lies only 0.19 eV inside the conduction band).", "Counting from the valence-band top, the study from r²SCAN's energies, in the same gap, has (+1/0) at 2.39 eV.", "At a charge of +1, it has 4 S at 2.07 to 2.18 Å, where Ga had 4 S at 2.22 to 2.33 Å. At a charge of 0, with one unpaired electron and 71% of the atoms' spin on two Ga and one Si, it has 4 S at 2.10 to 2.16 Å, where Ga had 4 S at 2.22 to 2.33 Å.", "HSE06 often makes so wide a gap too narrow, by a few tenths of an eV or, in the widest, by over 2 eV, so levels may lie further from one edge or both than is given, and one just inside the true gap may be missed."], "on_the_method": {"known_error": "Twenty donors' levels were 0.13 eV from measured ones on average, but the eight deeper than 0.1 eV were 0.3 off and the worst 1.2."}}, "run_times": {"this_property": ["Our DFT code, r²SCAN single point (18 atoms, 24 k-points): 8 s on 4 vCPUs (AMD EPYC).", "Our DFT code, HSE06 single point (18 atoms, 24 k-points): 2.7 min on 16 vCPUs (Intel Xeon).", "Our DFT code, r²SCAN single point with band energies (18 atoms, 81 k-points, bands at 4 k-points): 87 s on 4 vCPUs (Intel Xeon).", "Our DFT code, r²SCAN DFPT Γ-point phonons, permittivity and Born charges with their ground state (18 atoms, 40 k-points, further k-points of its own for the field's response): 88 s on 16 vCPUs (AMD EPYC).", "pydefect, finite-size charge corrections, 18 runs: 2 to 3 s each on 4 vCPUs, summing to 39 s.", "Its runs, timed or not, include those on the perfect crystal, and the semilocal search for the defect's structures."]}}